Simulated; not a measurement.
{"formula": "LiGeVTe3", "space_group": "P2_1/m", "property": "magnetic ground state among collinear orders", "method": {"name": "r²SCAN+rVV10", "program": "dft", "known_error": "On insulators without a U in our tests, it told rightly whether a magnet has a net moment or is an antiferromagnet in 124 of 135, missed measured ordered moments by 0.4 μB on average, and gave an order to 9 of 22 that really have none. Its competing phases and elements may have used any of our builds. Put on one zero, their energies agreed within 0.13 meV per atom in nine of ten, but about one magnetic run in fifty ended in another state."}, "notes": ["The moments are spins alone, and a site's is that within a sphere whose radius is about 0.4 of its atom's shortest bond.", "A label such as Te1 counts that element's sites, in the structure's order.", "The values with spin–orbit coupling rest on a further run, with no atom moved and the spins started along c. All the others leave it out."], "caution": "Some of these results are doubtful; see the notes after them.", "structure": {"cell": {"a": 6.827, "b": 4.037, "c": 11.194, "beta": 100.08}, "sites": [["Li", "2e", 0.0588, 0.25, 0.1726], ["Ge", "2e", 0.3856, 0.25, 0.5514], ["V", "2e", 0.5366, 0.25, 0.1293], ["Te", "2e", 0.2317, 0.25, 0.9427], ["Te", "2e", 0.6541, 0.25, 0.7577], ["Te", "2e", 0.8183, 0.25, 0.3587]], "relaxed_in": "r²SCAN+rVV10", "starting_structure": "a calculated one from the Open Quantum Materials Database"}, "values": {"magnetic_order": "antiferromagnetic", "kind_of_order_is_decided_in_this_method": false, "net_moment_μB_per_formula_unit": 0.0, "site_moments_μB": {"V": [2.09, -2.09], "Te1": [0.13, -0.13], "Te2": [0.07, -0.07], "Te3": [0.06, -0.06]}, "with_spin_orbit": {"sizes_of_spin_moments_μB": {"V": 2.1}}, "without_it_on_the_same_k_points": {"sizes_of_spin_moments_μB": {"V": 2.09}}, "list_of_orders": [{"order": "the ground state's order (spins opposed in none of the V–V pairs at 3.50 Å, all at 6.81 Å and none at 8.65 Å)", "energy_meV_per_magnetic_atom": -0.9}, {"order": "parallel spins", "energy_meV_per_magnetic_atom": 0}, {"order": "spins opposed in none of the V–V pairs at 3.50 Å, none at 6.81 Å and all at 8.65 Å", "energy_meV_per_magnetic_atom": 0.1}, {"order": "spins opposed in none of the V–V pairs at 3.50 Å, all at 6.81 Å and half at 8.65 Å", "energy_meV_per_magnetic_atom": 3.6}, {"order": "spins opposed in all of the V–V pairs at 3.50 Å, none at 6.81 Å and none at 8.65 Å", "energy_meV_per_magnetic_atom": 172}]}, "ground_state": {"method": "r²SCAN+rVV10", "program": "dft", "energy_above_hull_meV_per_atom": 62}, "notes_on_the_results": {"notes": ["By their coarse meshes of k-points, the list's energies can be several meV off.", "The magnetic order is undecided, since the lowest states are too close to rank with confidence. One of them has a net moment of 2.0 μB per formula unit, and the values are for another. Spins are parallel out to 6.69 Å, and opposed in all of the V–V pairs at 6.83 Å and in all at 7.67 Å. The spins form alternating (100) layers, 6.7 Å apart.", "This is the lowest state found from 12 collinear starts. The list's distances and energies, per V, are from rougher runs with fewer k-points, on the structure relaxed from parallel spins. With the two compared states relaxed and with the full k-points, this state lies 0.6 meV per V below parallel spins. The gap depends on the order: in r²SCAN+rVV10 and on the same k-points, another state, with a net moment of 2.0 μB per formula unit, has a gap that is 0.12 eV narrower. The list leaves out further states, from +8.3 up.", "The ground state's band edges weren't searched for again with spin–orbit coupling, so its gap with that may be too wide.", "Calculated moments can open a gap as narrow as this crystal's in one that is really a metal, as r²SCAN's do in TaSe₂, though a real gap may also be wider."]}}